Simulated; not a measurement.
{"formula": "V2MoZn", "space_group": "P4/mmm", "property": "plasma frequency and Fermi velocity", "method": {"name": "r²SCAN", "program": "The DFT code and BoltzTraP2 26.3.1", "known_error": "In our tests on 28 metals, its plasma frequencies missed the measured ones by 13% in the median and were mostly too high, most of all in the magnets Fe and FeSn, at 1.7 and 2.6 times the measured."}, "notes": ["BoltzTraP2 interpolated the bands from 792 irreducible k-points. The sums over the Fermi surface are at 300 K, without spin–orbit coupling. The plasma frequency is Drude's, unscreened. All electrons are taken to have one mean free path λ, which isn't calculated. Correlations that make electrons heavier are left out.", "These are the figures of the magnetic order that is given, and can change much with that order.", "The remaining notes are on the crystal's structure and ground state.", "r²SCAN can give a metal moments that are too large, or that the real one lacks, and can choose the wrong order."], "values": {"plasma_frequency_eV": 2.93, "rms_fermi_velocity_1e5_m_per_s": 3.75, "resistivity_times_mean_free_path_1e-16_ohm_m2": 22.9, "lowest_plasma_frequency_eV": 2.6, "highest_plasma_frequency_eV": 3.08, "resistivity_times_mean_free_path_along_best_axis_1e-16_ohm_m2": 19.9, "resistivity_times_mean_free_path_along_worst_axis_1e-16_ohm_m2": 33.0}, "structure": {"cell": {"a": 3.108, "c": 5.861}, "sites": [["V", "2g", 0, 0, 0.2417], ["Mo", "1c", 0.5, 0.5, 0], ["Zn", "1d", 0.5, 0.5, 0.5]], "relaxed_in": "r²SCAN", "starting_structure": "a calculated one from the Alexandria database"}, "ground_state": {"method": "r²SCAN", "program": "dft", "energy_above_hull_meV_per_atom": 67, "magnetic_order": "antiferromagnetic"}, "notes_on_the_results": {"notes": ["The plasma frequency is 3.08 eV in the ab plane and 2.60 along c, with a root mean square of 2.93. On their own k-mesh, these sums have 0.33 states per eV and atom at the Fermi level.", "The resistivity times λ is 19.9 × 10⁻¹⁶ Ω m² in the ab plane and 33.0 along c, with a harmonic mean of 22.9."]}, "run_times": {"this_property": ["r²SCAN single point with band energies (4 atoms, 3,600 k-points, bands at 126 k-points, spin-polarised): 41 s on 4 vCPUs (AMD EPYC).", "r²SCAN single point with band energies, 4 runs (4 atoms, 3,600 k-points, spin-polarised): from 18 s (bands at 792 k-points) to 21 s (bands at 320 k-points) on 16 vCPUs (AMD EPYC), summing to 80 s.", "BoltzTraP2, band interpolation and Boltzmann transport, 3 runs (4 atoms, 8 bands): from 6 s (126 irreducible k-points) to 13 s (792 irreducible k-points) on 4 vCPUs (AMD EPYC), summing to 26 s.", "Together these used 26 vCPU-minutes."]}}